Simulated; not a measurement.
{"formula": "Zr2PdGe2", "space_group": "C2/m", "property": "optical response and colour of a metal", "method": {"name": "r²SCAN", "program": "dft", "known_error": "In our tests on 21 metals, its reflectance near 633 nm missed the measured one by 4 percentage points in the median, but by 19 to 28 in copper, TiN and AuAl₂, and in an earlier test by 38 in VN."}, "notes": ["The spectrum is that of independent particles, without local fields or spin–orbit coupling. The free electrons' damping isn't calculated, but taken as 0.1 eV. The transitions between bands are smeared by 0.1 eV, and their lifetimes, which would smooth peaks and dips, are left out.", "A reflectance is a flat surface's at normal incidence, and the colour is that of its mirror reflection in daylight. They and ε are means over polarisations. The film is free-standing and has that mean ε, and the sunlight is AM1.5G. The sphere is far smaller than the wavelength, and a value for a range is a mean over photon energy.", "The lowest plasmon is taken as the first energy at which ε₁ rises through zero with an ε₂ under 2, or under 5 if that zero is sharp. The strongest peak of energy loss can lie far higher. Over 8 eV ε₁ often grazes zero, so the plasmon can be many eV wide, and another zero could have counted. Its energy hasn't been tested against measurement."], "values": {"unscreened_plasma_energy_of_free_electrons_eV": 2.79, "least_unscreened_plasma_energy_over_polarisations_eV": 2.47, "polarisation_of_plasmon_and_onset": "in the direction in which the crystal conducts best", "lowest_plasmon_eV": 17.25, "interband_onset_eV": null, "reflectance_percent": {"450 nm": 45, "550 nm": 50, "633 nm": 51, "650 nm": 51}, "permittivity_at_633_nm": {"ε1": 4.7, "ε2": 21}, "interband_ε2": {"0.5 eV": 57, "0.75 eV": 32, "1 eV": 25, "1.25 eV": 25, "1.5 eV": 23, "2 eV": 21, "3 eV": 14, "5 eV": 11}, "colour_CIELAB": {"L*": 76, "a*": 1, "b*": 5, "C*": 5}, "sunlight_absorbed_by_an_opaque_piece_percent": 48, "daylight_through_a_10_nm_film_percent": 25, "width_of_hyperbolic_range_eV": 0.0, "absorption_of_a_small_sphere_in_water_um2_per_um3": {"400 to 700 nm": 14, "700 to 1350 nm": 5.0}, "mean_interband_ε2_from_800_to_2500_nm": 29}, "structure": {"cell": {"a": 10.39, "b": 4.029, "c": 9.698, "beta": 117.69}, "sites": [["Zr", "4i", 0.0077, 0, 0.1813], ["Zr", "4i", 0.1896, 0, 0.6015], ["Pd", "4i", 0.2856, 0, 0.1437], ["Ge", "4i", 0.3655, 0, 0.9292], ["Ge", "4i", 0.4696, 0, 0.6131]], "relaxed_in": "r²SCAN", "starting_structure": "a calculated one from the Alexandria database"}, "ground_state": {"method": "r²SCAN", "program": "dft", "energy_above_hull_meV_per_atom": 59, "magnetic_order": "none"}, "notes_on_the_results": {"notes": ["The free electrons' plasma energy is 2.79 eV (3.1 at 16° from a, 2.8 along b and 2.5 at 44° from c). The plasmon is given for light polarised in the direction in which the crystal conducts best. That polarisation's ε₁ first rises through zero at 0.87 eV, but with an ε₂ of 26 that is too damped to count as a plasmon. The lowest zero that is sharp, or has little loss, is the plasmon at 17.25 eV.", "For light polarised in the direction in which the crystal conducts best, the ε₂ of the transitions between bands is already over 1 at 0.3 eV, the lowest energy that is looked at, so no onset is given. A clear window, in which it stays under 1 just above the plasmon, is looked for only where the plasmon lies under 5 eV.", "At 633 nm, depending on the polarisation, the reflectance runs from 49 to 53%, a contrast of 5 points by the unrounded values.", "The absorption of a small sphere of it in water has no strong, clear peak between 0.5 and 5 eV, but rises to 40 μm² per μm³ by 5 eV. The sphere's plasmon needs ε₁ near −3.5 and a small ε₂.", "From 0.57 eV to 1.42 eV, ε₁ is negative for one polarisation and positive for another, and that is the widest of several such stretches. But to count as hyperbolic it has to be larger in size than ε₂ in both, and no such range is 0.05 eV wide. Within that stretch it comes nearest at 0.83 eV, where ε is −10 + 34i at 5° from c and 8.1 + 26i nearly perpendicular to the bc plane."]}, "run_times": {"this_property": ["r²SCAN single point with independent-particle optics (10 atoms, 450 k-points, 154 bands, k·p interpolation between the k-points): 61 s on 16 vCPUs (AMD EPYC)."]}}